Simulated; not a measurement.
{"formula": "BaCrOsO6", "space_group": "P312", "property": "Mössbauer parameters", "of": {"nucleus": "189Os"}, "method": {"name": "r²SCAN", "program": "dft", "known_error": "These runs use the DFT code's usual PAW data, as the ground state did."}, "notes": ["The parameters are for atoms at rest. Velocities are for the γ ray of 36.2 keV. The coupling is eQVzz, for the ground level's tabulated quadrupole moment Q of +860 mb (Stone, IAEA, INDC(NDS)-0833, 2021).", "The hyperfine field rests on the calculated magnetic order, leaves out its orbital and dipolar parts, which can be as large, and isn't given as a value. It has hardly been tested at this nucleus, and may be several times off.", "The isomer shift is against a source of ¹⁸⁹Ir, from the density at the nucleus by a straight line that is fitted to the measured shifts of 5 sites. So few sites, none of them in an alloy, make the known error itself unsure, and three of them are complex ions, which we calculated in salts of our own choice. We haven't compared this nucleus's calculated couplings with measured ones.", "Spin–orbit coupling is left out, which can move the gradients at and beside Os. In our tests it moved some heavy elements' by next to nothing, and Bi's in Bi₂Se₃ by over half.", "The gradients are those of the magnetic state, whose order, uneven filling of the orbitals or slight distortion can give a site a gradient or an asymmetry that the structure's symmetry forbids.", "The gradient at Os depends on how its open d shell is filled, which spin–orbit coupling, left out here, can change. In our tests on four salts of Fe with nearly degenerate d orbitals, the splittings were mostly 1.6 to 3 times too large.", "The remaining notes are on the crystal's structure and ground state.", "With spin–orbit coupling a gap in r²SCAN is usually too narrow, so it needn't be nearer the real one than the gap without.", "The magnetic orders were compared without spin–orbit coupling, which is strong on Os, and can change which is lowest.", "r²SCAN can choose the wrong magnetic order, or give one to a crystal that really has none."], "caution": "The crystal's structure or ground state is in some doubt; see the notes after the results.", "values": {"sites": {"Os": {"isomer_shift_mm_per_s": -1.39, "quadrupole_coupling_mm_per_s": -16.19, "Vzz_1e21_V_per_m2": -22.7, "asymmetry": 0, "Vzz_axis": "along c", "contact_hyperfine_field_T": null}}}, "structure": {"cell": {"a": 5.161, "c": 5.648}, "sites": [["Ba", "1a", 0, 0, 0], ["Cr", "1d", "1/3", "2/3", 0.5], ["Os", "1f", "2/3", "1/3", 0.5], ["O", "6l", 0.3999, 0.0042, 0.6909]], "relaxed_in": "r²SCAN", "starting_structure": "a calculated one from the Alexandria database"}, "ground_state": {"method": "r²SCAN", "program": "dft", "energy_above_hull_meV_per_atom": 76, "magnetic_order": "antiferromagnetic"}, "notes_on_the_results": {"notes": ["At Os the calculation gives a contact hyperfine field of size 35.0 T.", "By Löwdin's projections in the DFT code, Os's d orbitals hold 5.53 electrons, and dxy + dx²−y² − (dxz + dyz)/2 − dz² is −0.16, with z along the axis of Vzz. These counts move charge from anions to cations, so they compare only between sites with like neighbours, and to about 0.03 electron. A positive imbalance makes Vzz more positive, but uneven p orbitals, which aren't counted, often outweigh it.", "The remaining notes are on the crystal's structure and ground state.", "Without a U, the gap in r²SCAN of a compound with moments on an open d shell can be several times too narrow."]}, "run_times": {"this_property": ["r²SCAN single point with electric field gradients (18 atoms, 500 k-points, spin-polarised): 4.2 min on 4 vCPUs (Intel Xeon).", "r²SCAN single point (18 atoms, 500 k-points, spin-polarised): 34 s on 16 vCPUs (Intel Xeon).", "Together these used 26 vCPU-minutes."]}}